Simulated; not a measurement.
{"formula": "SnO2", "crystal": "SnO2", "space_group": "P4_2/mnm", "property": "how much a point defect lowers the lattice thermal conductivity", "of": {"defect": "As on O's site", "site": "4f (0.3058, 0.3058, 0)", "charge": 5, "unpaired_electrons": 0, "guest's_distance_from_that_site_in_r²SCAN_Å": 1.51, "masses_amu": {"As": 74.9, "O": 16.0}, "1e20_per_cm3_as_percent_of_the_atoms": 0.12}, "series": ["Defects on O's site in SnO2, at a charge of +5, as scatterers of heat", "As on O's site in SnO2, at each charge, as a scatterer of heat", "As on O's site in different crystals, at a charge of +5, as a scatterer of heat"], "method": {"programs": "VASP 6.6.1 for the forces, phono3py 4.13 for three-phonon scattering and the Boltzmann equation, FourPhonon 1.3 for four-phonon scattering, and our own scripts for the sum over the three lowest branches, isotope scattering (by Tamura's formula), relaxations, force constants and T-matrix", "steps": ["The defect's spin and starting structure were taken from a separate search of ours in VASP, among several structures. By that search's energies in r²SCAN, set against HSE06's band edges, this is its stable charge for Fermi levels from 0 to 1.87 eV above the valence-band top, in a gap of 2.85 eV.", "It was relaxed in r²SCAN in supercells of 72 and 192 sites, and from r²SCAN's structure in HSE06 and in PBEsol in 72, each at that method's own lattice constants, in a uniform background charge. Its distances and stretching constants are given for the large supercell in r²SCAN, and for the small one in the other two.", "In each of those, force constants were calculated for the guest and its first neighbours, and for any far-moved or spin-bearing atoms and their neighbours, by moves of ±0.02 Å, with symmetry used for equivalent atoms. HSE06 and PBEsol take the change from the small supercell to the large one from r²SCAN. Further out, to about 9 Å, the change in the force constants comes from the defect's strain and the pure crystal's third-order constants.", "Each phonon's rate of scattering is the T-matrix's, which holds to all orders for one defect in an endless crystal (after Mingo and others, 2010). It's averaged over the defect's orientations, multiplied by the concentration, and added to the phonon's other rates. A rate that is given for a frequency is a weighted mean over the phonons within about 12% of it, each scaled to it as the fourth power (or within about 20% and as the square, for the pure crystal's). So near a sharp resonance it can be far from the rate at that very frequency. Mass and bonds interfere, so their separate parts don't add up to the whole. A resonance here is a frequency at which one scattering channel's phase shift rises through an odd multiple of π/2, where that channel scatters as strongly as it can. It may be sharp or very broad, and is counted only if the shift goes on by at least 0.1π before it falls back. The shifts are found with the crystal's spectrum smoothed over about 0.2% of its highest frequency, so a resonance that needs a sharper feature of that spectrum, such as a flat band's edge, isn't counted. In 200 tests on coarser grids of frequencies and wavevectors, 96% gave the same result within 3%. In the others the lowest resonance moved by up to 60%, or was found on only one grid.", "The pure crystal was relaxed in each method, at 0 K and with no thermal expansion. HSE06's was relaxed in r²SCAN with the hybrid's change in the forces and stress added, as found in a supercell of 72 atoms.", "Its harmonic force constants come from moving each atom by ±0.02 Å, in r²SCAN in a supercell of 192 atoms. HSE06's and PBEsol's are those, plus the method's own difference from r²SCAN in 72 atoms. Each supercell has one k-point, away from Γ, and a cutoff of 420 eV. The dipoles' long-range part has VASP's Born charges in PBEsol, and the electronic permittivity in r²SCAN from our DFT code. It's multiplied by 1.06 in HSE06 and 0.89 in PBEsol, as fitted to their distant force constants.", "Its third- and fourth-order constants were fitted to the forces in small, randomly shaken supercells, in r²SCAN and in PBEsol. HSE06 has no fit of its own. It takes r²SCAN's, with the third order multiplied by 1.00, the ratio of the two methods' cubic forces in one shaken supercell.", "The conductivity is the lattice's alone, with three-phonon, four-phonon and natural isotope scattering, and is a mean over directions unless one is named. Relaxation times were summed over a mesh of 7,225 wavevectors, except in the three lowest branches, which our own script summed over 6,000 distinct ones that crowd towards Γ. There the three- and four-phonon rates are interpolated, with the three-phonon ones near Γ calculated on meshes two and four times as fine. For longer waves than were calculated, both are taken to fall as the square of the frequency. What the full solution of the Boltzmann equation adds to the relaxation times' result was taken from a mesh of 1,053 wavevectors, and the tunnelling between branches was added."], "known_error": "This method missed our pass mark against measurements at 300 K. For 11 impurities that give few free carriers, r²SCAN's added thermal resistivity is typically off by a factor of 1.6, either way, where the mark was 1.5. The worst three are off by 2.5 to 3, and the conductivity itself typically by 22%. Of 21 pairs of their samples that differ clearly, 15 are in the right order. A twelfth impurity gave no result. No oxide is in that check. It's much worse for dopants that give free carriers. For five in Si, 3C-SiC and GaN, the measured added resistivity is typically four times r²SCAN's, and can be far more, probably because the carriers' own scattering is left out. So these values aren't those of a crystal with that many free carriers. The change in the force constants is cut off beyond the nearest atoms, in every method alike. Against r²SCAN's own forces for a frozen sound wave, on ten dopants, that put the bonds' part of the scattering off by about 10% in the middle of the acoustic band, and by a typical factor of 1.5 (2.7 at worst) at the lowest frequencies tested, either way. Against published calculations of 12 defects, r²SCAN's added resistivity is within 40% for nine. For three shallow dopants it's about two to four times smaller than theirs, which we haven't explained."}, "results": {"r²SCAN": {"mean_conductivity_at_300_K_without_free_carriers_W_per_m_K": {"pure": 47.4, "1e17 per cm³": 47.3, "1e18 per cm³": 46.3, "1e19 per cm³": 38.9, "1e20 per cm³": 19.7, "1e21 per cm³": 6.78}, "defects_per_cm3_that_lower_it_by": {"a tenth": 4.8e+18, "half": 6.3e+19}, "with_1e20_defects_per_cm3": {"fall_at_300_K_percent": 58, "added_thermal_resistivity_at_300_K_m_K_per_kW": 30, "conductivity_at_300_K_with_part_of_the_scattering_W_per_m_K": {"the change of mass alone": 42.7, "the change of the bonds alone": 20.2}, "other_conductivities_W_per_m_K": {"across c, at 300 K": {"pure": 41.5, "with_defects": 17.3}, "along c, at 300 K": {"pure": 59.2, "with_defects": 24.7}, "at 200 K": {"pure": 80.8, "with_defects": 25.9}, "at 400 K": {"pure": 33.2, "with_defects": 16.2}, "at 600 K": {"pure": 20.8, "with_defects": 12.3}, "with boundaries that limit free paths to 20 nm, at 300 K": {"pure": 12.1, "with_defects": 7.08}, "with boundaries that limit free paths to 100 nm, at 300 K": {"pure": 23.9, "with_defects": 10.2}, "with boundaries that limit free paths to 1000 nm, at 300 K": {"pure": 37.8, "with_defects": 14.0}}, "below_which_half_of_the_heat_is_carried_by_relaxation_times_at_300_K": {"frequency_THz": {"pure": 3.1}, "free_path_nm": {"pure": 80}}, "mean_scattering_rates_of_phonons_at_300_K_per_ns": {"1.5 THz": {"by_the_defects": 18, "by_their_mass_alone": 0.22, "by_their_bonds_alone": 17, "in_the_pure_crystal": 15}, "2 THz": {"by_the_defects": 130, "by_their_mass_alone": 0.83, "by_their_bonds_alone": 120, "in_the_pure_crystal": 26}, "3 THz": {"by_the_defects": 230, "by_their_mass_alone": 20, "by_their_bonds_alone": 210, "in_the_pure_crystal": 52}, "4 THz": {"by_the_defects": 220, "by_their_mass_alone": 15, "by_their_bonds_alone": 200, "in_the_pure_crystal": 90}, "6 THz": {"by_the_defects": 250, "by_their_mass_alone": 24, "by_their_bonds_alone": 230, "in_the_pure_crystal": 170}, "8 THz": {"by_the_defects": 240, "by_their_mass_alone": 27, "by_their_bonds_alone": 240, "in_the_pure_crystal": 230}}}, "lowest_resonance": {"frequency_THz": 2.1}, "the_guest's_neighbours": [{"to": "2 O", "distance_Å": 1.79, "stretching_constant_eV_per_Å2": 15.8}, {"to": "1 O", "distance_Å": 1.85, "stretching_constant_eV_per_Å2": 11.4}, {"to": "2 Sn", "distance_Å": 3.23, "stretching_constant_eV_per_Å2": 2.4}, {"to": "1 Sn", "distance_Å": 3.48, "stretching_constant_eV_per_Å2": 2.2}, {"to": "1 O", "distance_Å": 3.64, "stretching_constant_eV_per_Å2": -0.3}], "O's_neighbours_in_the_pure_crystal": [{"to": "3 Sn", "distance_Å": 2.07, "stretching_constant_eV_per_Å2": 7.8}, {"to": "1 O", "distance_Å": 2.62, "stretching_constant_eV_per_Å2": 4.7}], "principal_stiffnesses_against_moving_that_atom_alone_eV_per_Å2": {"As": [17.9, 26.4, 30.0], "O in the pure crystal": [4.5, 16.4, 24.6]}}, "HSE06": {"no_result": "In r²SCAN the defect relaxed to different structures in the two supercells, with an atom 0.38 Å apart, so the small supercell's force constants in HSE06 can't be corrected for its size."}, "PBEsol": {"no_result": "In r²SCAN the defect relaxed to different structures in the two supercells, with an atom 0.38 Å apart, so the small supercell's force constants in PBEsol can't be corrected for its size."}}, "agreement": "Fewer than two methods gave a result, so there's nothing to compare.", "structure": {"host": {"cell_in_Å": {"r²SCAN": {"a": 4.765, "c": 3.207}, "HSE06": {"a": 4.756, "c": 3.194}, "PBEsol": {"a": 4.772, "c": 3.216}}, "sites_in_r²SCAN": [["Sn", "2a", 0.0, 0.0, 0.0], ["O", "4f", 0.3058, 0.3058, 0.0]], "starting_structure": "a measured one from the Crystallography Open Database"}, "the_guest's_place_in_r²SCAN_as_fractions_of_the_cell": [0.989, 0.336, 0.0], "nearby_atoms_in_r²SCAN_in_Å_from_the_guest_with_x_along_a_and_y_in_the_plane_of_a_and_b": [["As", 0.0, 0.0, 0.0], ["O", -0.84, -0.62, 1.45], ["O", -0.85, -0.62, -1.45], ["O", -1.16, 1.44, 0.0], ["O", 0.97, 2.14, 1.56], ["O", 0.97, 2.14, -1.56], ["Sn", -2.48, 0.74, 1.68], ["Sn", -2.48, 0.74, -1.68], ["O", 1.04, -2.59, 1.56], ["O", 1.04, -2.59, -1.55], ["Sn", 2.57, 0.87, -1.75], ["Sn", 2.57, 0.87, 1.75], ["Sn", 0.12, 3.25, 0.0], ["O", -3.29, -0.12, 0.0], ["O", -1.72, -2.92, 0.0], ["Sn", 0.13, -3.48, 0.0], ["O", 1.51, -0.16, 3.17], ["O", 1.51, -0.16, -3.16]]}, "notes": {"on all the methods": ["These values are for this defect alone, spread at random, with no clusters or precipitates. The higher concentrations may be far more than the crystal can dissolve.", "A charged defect comes with free carriers or with other defects that balance its charge, and their own scattering is left out, as is any heat that carriers conduct. For a shallow dopant, the free carriers can scatter more than the dopant does.", "The charge's pull on the ions is included only within the supercell. In 16 tests in r²SCAN, carrying it on to 11 Å by Coulomb's law typically raised the added resistivity by about 10% (from −4 to +21%), so it's probably a little low here, unless other charges screen that pull. The rates at the lowest frequencies typically rose by half, and at most nearly threefold, while some others fell. In 56 more tests it moved the lowest resonance by over 10% in about a tenth, and at most by a factor of two.", "In r²SCAN the guest has moved 1.5 Å off the site of the O that it replaces, so it isn't a plain substitution, and is more like an interstitial beside a vacancy.", "Spin–orbit coupling is left out.", "In r²SCAN, the added resistivity at 1e20 per cm³ changes by 2.6% without the finest mesh of wavevectors, by relaxation times.", "The pure crystal's own force constants and scattering rates were calculated once beforehand, in 563 core-hours, which the runs below leave out.", "VASP prints its BRMIX warning once in a charged cell's first, rough run, since that starts from neutral atoms' density. That one is harmless."], "on r²SCAN": ["So only the large supercell's force constants are used."]}, "run_times": ["r²SCAN relaxation in VASP, 2 runs (72 atoms): 207 to 1,522 s each on 16 vCPUs (AMD EPYC).", "r²SCAN force constants in VASP, 4 runs (72 atoms): 1,556 to 2,649 s each on 16 vCPUs (AMD EPYC, Intel Xeon).", "the change in the force constants, and the supercell's stability, 8 runs: 1 to 2 s each on 4 vCPUs (AMD EPYC, Intel Xeon).", "r²SCAN relaxation in VASP, 4 runs (192 atoms): 1,522 to 3,255 s each on 32 vCPUs (AMD EPYC, Intel Xeon).", "r²SCAN force constants in VASP, 13 runs (192 atoms): 2,038 to 7,247 s each on 32 vCPUs (AMD EPYC, Intel Xeon).", "the T-matrix, and the Boltzmann equation in phono3py: 368 s on 16 vCPUs (AMD EPYC).", "the scattering's phase shifts, for any resonances: 107 s on 16 vCPUs (Intel Xeon).", "HSE06 relaxation in VASP (72 atoms): 1,618 s on 32 vCPUs (AMD EPYC).", "HSE06 force constants in VASP, 9 runs (72 atoms): 1,109 to 2,368 s each on 32 vCPUs (AMD EPYC, Intel Xeon).", "PBEsol relaxation in VASP (72 atoms): 563 s on 16 vCPUs (Intel Xeon).", "PBEsol force constants in VASP (72 atoms): 1,829 s on 16 vCPUs (Intel Xeon)."]}